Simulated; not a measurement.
{"formula": "TaRh3", "space_group": "Pm-3m", "property": "electric field gradients and quadrupole couplings", "method": {"name": "r²SCAN", "program": "dft", "known_error": "In our tests on 74 crystals, 83 quadrupole couplings of various elements lay typically 10% from the measured ones, and within 25% four times in five, though small ones can be far off."}, "notes": ["The gradients are for atoms at rest. Vzz is the tensor's principal value of largest size.", "Spin–orbit coupling is left out, which can move the gradients at and beside Ta. In our tests it moved some heavy elements' by next to nothing, and Bi's in Bi₂Se₃ by over half."], "structure": {"cell": {"a": 3.864}, "sites": [["Ta", "1a", 0, 0, 0], ["Rh", "3c", 0, 0.5, 0.5]], "relaxed_in": "r²SCAN", "starting_structure": "a measured one from the Crystallography Open Database"}, "values": {"sites": {"Ta": {"Vzz_1e21_V_per_m2": 0.0}, "Rh": {"Vzz_1e21_V_per_m2": -3.17, "asymmetry": 0.0, "Vzz_axis": "along ⟨100⟩"}}}, "ground_state": {"method": "r²SCAN", "program": "dft", "energy_above_hull_meV_per_atom": 0, "magnetic_order": "none"}, "notes_on_the_results": {"notes": ["By Löwdin's projections, Rh's d orbitals hold 8.22 electrons, and dxy + dx²−y² − (dxz + dyz)/2 − dz² is +0.01, with z along the axis of Vzz. These counts move charge from anions to cations, so they compare only between sites with like neighbours, and to about 0.03 electron. A positive imbalance makes Vzz more positive, but uneven p orbitals, which aren't counted, often outweigh it."]}, "run_times": {"this_property": ["r²SCAN single point with electric field gradients, 2 runs (4 atoms): 11 s (6,912 k-points) and 25 s (19,652 k-points) on 4 vCPUs (Intel Xeon).", "r²SCAN single point (4 atoms, 3,456 k-points): 12 s on 4 vCPUs (AMD EPYC).", "Together these used 3.2 vCPU-minutes."]}}